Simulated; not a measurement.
{"formula": "IrSi", "space_group": "Pnma", "property": "relaxed structure and ground state", "method": {"name": "r²SCAN+rVV10", "program": "dft", "spin_orbit_shift_from": {"band gap": "r²SCAN+rVV10+SOC", "formation energy": "r²SCAN+rVV10+SOC"}, "in_general": "The crystal is relaxed with density functional theory in a plane-wave PAW code, using r²SCAN+rVV10, with spin. That is r²SCAN, a meta-GGA functional, with the nonlocal rVV10 term for dispersion forces. DFT starts from a learned potential's guess (PET-MAD or PET-OMat) where that lies near the starting structure, and from the starting structure too where the guess goes far. A few collinear magnetic orders are tried wherever a moment survives, and the relaxation keeps the starting symmetry unless such an order lowers it. All this is at 0 K, for perfectly ordered crystals, without zero-point energy, spin–orbit coupling or a Hubbard U."}, "values": {"volume_Å3_per_atom": 14.02, "density_g_per_cm3": 13.05, "formation_energy_eV_per_atom": -0.721, "cohesive_energy_eV_per_atom": 6.93, "band_gap_eV": 0.0, "formation_energy_with_spin_orbit_eV_per_atom": -0.696, "band_gap_with_spin_orbit_eV": 0.0, "magnetic_order": "none"}, "structure": {"cell": {"a": 5.535, "b": 3.231, "c": 6.269}, "sites": [["Ir", "4c", 0.0019, 0.25, 0.2049], ["Si", "4c", 0.1814, 0.25, 0.5625]], "relaxed_in": "r²SCAN+rVV10", "starting_structure": "a measured one from the Crystallography Open Database", "before_relaxation": {"space_group": "Pnma", "cell": {"a": 5.558, "b": 3.211, "c": 6.273}, "sites": [["Ir", "4c", 0.005, 0.25, 0.2], ["Si", "4c", 0.19, 0.25, 0.57]]}}, "measured": ["Measured at an unlisted temperature: a = 5.558 Å, b = 3.211 Å and c = 6.273 Å (Korst et al., Journal of Physical Chemistry 61, 1541, 1957; COD 1527672). The relaxed volume is 0.1% larger. In the measured cell, the relaxed fractional coordinates put every atom within 0.07 Å of its measured place."], "notes_on_the_results": {"notes": ["Relaxed IrSi: space group Pnma, 8 atoms in the primitive cell, 14.02 Å³ per atom, 13.05 g/cm³", "Neighbours: Ir has 6 Si at 2.40 to 2.55 Å and 4 Ir (2 at 2.82 and 2 at 3.03 Å). Si has 6 Ir at 2.40 to 2.55 Å and 2 Si at 2.69 Å.", "Formation energy: −0.721 eV per atom, from fcc Ir (space group Fm-3m) and Si (space group Fd-3m).", "Cohesive energy: 6.93 eV per atom, from free atoms. The elements' own are Ir 7.60, Si 4.82. The calculated values leave out spin–orbit coupling, which lowers the cohesive energy of this crystal by 0.40 eV per atom, to 6.53. That estimate combines the change in its formation energy with those in the elements' own cohesive energies.", "Magnetism: no moments. No lower state came from starting with parallel spins.", "Band gap (r²SCAN+rVV10): none, so it is a metal. The density of states at the Fermi level, averaged over about 0.1 eV, is 0.34 per eV per atom.", "In r²SCAN+rVV10 it is a metal with spin–orbit coupling and without it. The coupling raises the density of states at the Fermi level by 0.01 per eV per atom, to 0.35.", "In r²SCAN+rVV10 the coupling raises the formation energy by 0.025 eV per atom, to −0.696."]}, "run_times": {"this_calculation": ["r²SCAN+rVV10 single point, 5 runs (8 atoms): from 8 s (90 k-points, spin-polarised) to 15 s (792 k-points) on 4 vCPUs (AMD EPYC), summing to 55 s.", "r²SCAN+rVV10 relaxation (8 atoms, 320 k-points, 9 steps): 8 s on 16 vCPUs (AMD EPYC).", "r²SCAN+rVV10 single point with band energies (8 atoms, 400 k-points, bands at 325 k-points): 8 s on 16 vCPUs (Intel Xeon).", "r²SCAN+rVV10 single point with density of states (8 atoms, 250 k-points, 2,000-point k-mesh for the density of states): 5 s on 16 vCPUs (AMD EPYC).", "r²SCAN+rVV10+SOC single point with density of states (8 atoms, 250 k-points, 2,000-point k-mesh for the density of states): 15 s on 16 vCPUs (AMD EPYC).", "Together these used 13 vCPU-minutes."]}}